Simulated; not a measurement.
{"material": "amorphous Ti₇₉La₁₃Nb₈ oxide", "nominal_atomic_percent": {"La": 4.37, "Nb": 2.69, "O": 66.39, "Ti": 26.55}, "how_its_cells_were_made": "The learned potential PET-MAD-S 1.6 cooled 6 melts of about 100 atoms (starting temperature 2800 to 3300 K) at 61 to 73 K/ps, with its pressure corrected to DFT's, to 45% of their starting temperature, and then to 300 K in a few ps. VASP, in r²SCAN+rVV10 without spin, then relaxed each glass's atoms and volume at 0 K. Springs kept the hot anions from pairing. So fast a quench leaves more disorder than a real glass has, and the composition may really crystallise or unmix.", "cell": "Number 6 of 6. One cell's values scatter about the glass's.", "atoms_in_the_cell": {"La": 4, "Nb": 2, "O": 65, "Ti": 27}, "structure": {"method": "A learned potential's quench, last relaxed in r²SCAN+rVV10 by our DFT code.", "cubic_cell_side_angstrom": 10.497, "positions_angstrom": {"La": [[8.78, 8.43, 2.56], [2.89, 7.9, 2.8], [2.82, 2.55, 2.25], [3.44, 6.36, 9.6]], "Nb": [[5.6, 5.67, 2.66], [9.0, 7.22, 6.06]], "O": [[5.75, 6.86, 8.07], [6.61, 4.57, 1.16], [3.02, 2.39, 10.35], [9.43, 3.58, 4.61], [2.97, 1.53, 4.38], [4.88, 0.88, 9.45], [7.55, 1.37, 2.97], [6.26, 4.98, 6.44], [1.96, 6.13, 4.56], [4.11, 9.9, 3.38], [5.79, 9.85, 1.34], [5.23, 1.95, 2.14], [5.05, 8.73, 5.86], [3.0, 3.34, 7.94], [9.05, 7.43, 8.14], [9.81, 8.58, 4.87], [9.44, 4.66, 10.39], [3.89, 1.05, 6.71], [2.79, 10.14, 0.97], [6.81, 9.52, 9.22], [4.86, 6.41, 4.32], [1.87, 6.82, 1.04], [2.26, 7.98, 8.02], [4.31, 8.39, 9.93], [8.81, 5.37, 6.75], [0.84, 1.35, 1.88], [6.82, 4.2, 3.59], [8.86, 2.9, 1.49], [9.33, 10.44, 1.33], [1.55, 1.45, 8.05], [6.91, 9.37, 3.82], [1.78, 4.48, 10.42], [8.39, 0.1, 5.65], [0.06, 2.07, 9.9], [3.69, 6.15, 6.51], [7.29, 2.79, 5.73], [10.28, 9.59, 7.34], [6.38, 0.51, 7.11], [7.37, 8.28, 6.69], [0.44, 7.0, 6.71], [0.88, 4.48, 2.56], [7.9, 7.73, 0.17], [7.35, 6.61, 5.04], [0.42, 4.23, 8.12], [4.27, 3.35, 5.71], [7.07, 6.75, 2.33], [0.47, 9.66, 9.7], [3.92, 4.41, 3.24], [1.79, 3.75, 5.27], [8.61, 1.1, 8.86], [10.07, 1.61, 6.67], [5.89, 2.72, 7.99], [0.76, 8.95, 2.31], [1.64, 0.32, 5.79], [0.36, 6.57, 9.51], [7.02, 2.12, 0.01], [7.51, 5.82, 9.34], [10.03, 0.97, 4.1], [4.46, 6.41, 1.44], [5.54, 0.75, 4.85], [8.17, 3.7, 8.51], [2.53, 8.66, 5.1], [9.59, 6.03, 4.47], [4.97, 4.48, 9.41], [9.56, 6.38, 1.66]], "Ti": [[10.42, 0.67, 8.44], [7.8, 4.67, 5.06], [5.86, 0.18, 2.94], [8.89, 1.92, 5.39], [4.28, 2.75, 9.12], [7.28, 7.77, 8.88], [0.63, 5.58, 0.91], [5.69, 7.02, 6.15], [0.46, 4.79, 4.27], [5.56, 2.12, 6.2], [6.85, 2.77, 1.85], [10.41, 10.22, 5.55], [9.49, 1.39, 2.35], [0.91, 10.17, 1.05], [6.7, 9.8, 5.66], [1.49, 3.12, 9.17], [3.53, 10.39, 5.08], [3.48, 4.87, 4.95], [2.43, 2.11, 6.27], [9.55, 5.33, 8.53], [8.76, 2.76, 10.01], [6.47, 4.63, 8.23], [2.24, 7.29, 6.21], [7.99, 5.94, 0.73], [6.74, 0.77, 8.89], [4.43, 9.96, 0.11], [0.49, 8.11, 8.51]]}}, "density": {"method": "The volume that VASP's r²SCAN+rVV10 gave after the learned potential's quench.", "known_error": "It was 4% from the measured density (root mean square) in 45 oxide glasses and dense films.", "g_per_cm3": 4.41}, "thermal_conductivity": {"method": "Calculated by the harmonic theory of Allen and Feldman, in r²SCAN+rVV10 without spin, by our plane-wave PAW DFT code. That relaxed the cell's atoms again at its volume, to 0.003 eV/Å, and found its force constants by perturbation theory, at 500 eV and Γ. They were interpolated to 4×4×4 wavevectors, with the long-ranged forces of the Born charges. A mode's diffusivity sums its couplings to the others by the heat flux, and we gave that sum's delta function a Gaussian's standard deviation of 1.2 meV, which is four spacings of the lower half of the modes. The modes have Bose–Einstein statistics, and the structure is frozen at every temperature. Anharmonicity, the long free paths of sound waves, any electrons' heat and a film's interfaces are left out.", "known_error": "It usually reads low, and it failed its check on films. For about 55 bulk oxide glasses at room temperature, it gave a median 0.8 of the measured value, and 0.65 to 1.1 for eight in ten. About a quarter of those were measured as diffusivities, which we multiplied by our own heat capacities. For 19 oxide and nitride films the median was 0.8 too, but that range was 0.5 to 1.6, and it predicted the changes between one laboratory's films no better than assuming none. In–Zn and In–Ga–Zn oxides read 0.45 to 0.75, and no oxide of Hf or Zr could be checked. Other temperatures are nearly unchecked, and the cold values can be much lower still, as Si₃N₄'s was at 100 K.", "at_300_k_w_per_m_k": 1.11, "along_x_y_and_z_at_300_k_w_per_m_k": [1.15, 1.17, 1.01], "by_temperature_w_per_m_k": {"100 K": 0.49, "150 K": 0.725, "200 K": 0.898, "250 K": 1.02, "300 K": 1.11, "400 K": 1.22, "500 K": 1.28, "600 K": 1.32}}, "dielectric_response": {"method": "Perturbation theory in r²SCAN+rVV10 by our DFT code, on a shifted 2×2×2 mesh, with the ions' part from the harmonic modes at Γ. One soft mode can dominate that part in a cell.", "known_error": "These weren't themselves checked against measurements. In 356 oxide cells both constants were a median 2% above those of a method in VASP, whose static constant erred by about 25% against measured oxides. That one was 1.6 to 1.8 times too high for five of nine films with much La or Zr, and only 0.4 to 0.6 of the four highest measured constants, those of Nb₂O₅, SrTa₂O₆, LaLuO₃ and a bismuth borate.", "electronic_dielectric_constant": 5.39, "static_dielectric_constant": 29.7, "mean_born_charges_e": {"La": 4.76, "Nb": 6.26, "O": -2.61, "Ti": 5.11}}, "run_times": ["r²SCAN+rVV10 relaxation, perturbation theory with a field and Allen–Feldman sums in our DFT code (98 atoms): 509 s on 16 vCPUs (AMD EPYC)."]}